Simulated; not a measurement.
{"material": "amorphous SiO₂/largely crystalline HfO₂ with an oxide layer of 75% Ba and 25% Pb", "family": "dipole layers between amorphous silica and largely crystalline hafnia", "design": {"dopant": "Pb", "codopant": "Ba", "share": 75}, "added_cations_1e14_per_cm2": {"Ba": 5.44, "Pb": 1.81}, "method": "Learned potentials made this structure. NEP89 quenched the two films, and PET-MAD relaxed them, and then, with every mass set to 25 u, melted the middle of the stack at 5000 K, held it at 3200 K for 4.5 ps, cooled it to 1400 K in 9 ps and then to 100 K, and relaxed it. r²SCAN at 500 eV (PAW, Γ point, dipole correction) then relaxed it for up to 12 steps, towards 0.12 eV/Å. Atoms tagged 0 stayed where the potentials put them, and those tagged 2 moved as one body. The undoped stacks' and crystalline oxides' values were calculated beforehand in the DFT code, with the same PAW files. A threshold shift is the vacuum step of a blank, which is the same stack with a layer of HfO₂, less this stack's.", "check_against_measurements": "This method missed its check: for six elements, differences between mean shifts were 0.32 V off, where 0.25 was allowed and predicting no change gives 0.44. That supports a large change's direction, and not its size. The other quantities are unchecked. No measured shift was compared for Ba. No measured shift was compared for Pb.", "limits": "There is no silicon channel, gate metal or fixed charge, and the layer was put at the interface by hand. The potentials have no explicit long-range electrostatics. PET-MAD's energies favour large dipoles more than r²SCAN's do, so it probably exaggerates differences between layers. The slab's free faces can set its gap. The melt's height is fixed by an assumed volume for each oxide, which the added thickness mostly repeats.", "note": "This is one small glass. Its step scatters from glass to glass by 0.6 to 1.2 V, depending on the layer, so only the mean of many is a prediction. A state's shares are as the DFT code divides it among the atoms, and another division would give other shares.", "zero_of_the_shifts": "The blank only adds HfO₂ to HfO₂, which should shift nothing, yet its vacuum step lies 0.26 ± 0.05 V from that of the stack with no layer, for an unknown cause. So the zero of these shifts is unsure by about that much, and those from the blank were mostly more negative than the measured ones.", "threshold_shift_of_all_cells_V": {"mean": -1.368, "standard_error": 0.085, "cells": 128, "mean_from_the_stack_with_no_layer": -1.103}, "r2SCAN": {"vacuum_step_hafnia_less_silica_eV": -1.586, "slab_gap_eV": 3.528, "highest_filled_state_shares": {"O": 0.94, "Si": 0.04, "Hf": 0.0, "Ba": 0.02, "Pb": 0.0}, "lowest_empty_state_shares": {"O": 0.37, "Si": 0.0, "Hf": 0.37, "Ba": 0.1, "Pb": 0.16}, "threshold_shift_V": -0.255, "largest_force_left_eV_per_angstrom": 0.101, "dopants": {"Ba": {"effective_coordination_number": 5.54, "oxygen_bond_angstrom": 2.703, "share_of_its_oxygens_on_Si": 0.72, "share_of_its_oxygens_on_Hf": 0.36}, "Pb": {"effective_coordination_number": 3.8, "oxygen_bond_angstrom": 2.337, "share_of_its_oxygens_on_Si": 0.12, "share_of_its_oxygens_on_Hf": 0.88}}, "Si_O_Si_bridges": 42, "oxygens_on_one_Si": 12, "O_O_bonds": 0}, "structure_from_the_learned_potentials": {"cell_angstrom": [10.5, 10.5, 30.0], "elements": "O Si O Si O O Si Si O Si O Si O O O O Si O O O O Si Si O O O Si O O O O O Si O O O O Si O O O O Si O O Si Si Si O O O Si O O Si O O O O O O Si Si O O O O O Si Si Si Si O Hf O O Hf O O O Hf Hf O O O Hf O Hf O Hf O O Hf O O O O Hf O O O O O Hf Hf O O Hf Hf O O Hf Hf O Hf O O Hf O O O O O O O O Hf O Hf O Hf O O O O O O Hf O O O Hf Hf Hf O Ba O O Pb O Pb Ba Ba O O Ba Ba O O Ba", "tags": "0011100001111100010101111001100101010111011010111111001101100000000000111122222221121211112122221211111121212222222221211112222111221212111121111111111111111111", "positions_angstrom": [[10.264, 2.8, 5.567], [2.263, 7.018, 7.112], [5.731, 5.905, 14.9], [5.466, 1.724, 11.415], [5.13, 7.976, 13.303], [3.798, 2.827, 8.357], [10.419, 5.594, 7.607], [8.931, 3.667, 6.076], [3.517, 6.931, 6.109], [6.328, 7.031, 13.919], [4.322, 0.777, 10.589], [3.908, 3.489, 9.807], [8.156, 4.304, 11.71], [5.402, 8.969, 10.854], [2.628, 7.058, 8.692], [5.298, 7.05, 7.933], [6.586, 6.3, 8.525], [5.586, 1.76, 12.974], [7.691, 7.498, 8.59], [8.894, 6.718, 10.783], [1.378, 5.684, 6.929], [10.038, 3.893, 16.252], [4.322, 8.37, 11.954], [9.015, 2.501, 10.001], [0.308, 0.468, 11.041], [4.754, 1.205, 6.415], [3.985, 2.627, 6.752], [6.694, 0.776, 10.7], [9.956, 2.891, 17.652], [5.816, 10.239, 8.386], [1.142, 0.468, 6.198], [7.412, 7.995, 14.671], [9.658, 3.0, 8.638], [3.05, 9.244, 12.487], [2.437, 2.69, 6.204], [2.34, 4.098, 13.034], [10.167, 6.987, 8.384], [7.657, 5.771, 11.262], [3.762, 7.079, 11.185], [5.258, 3.146, 10.654], [7.506, 3.908, 5.29], [1.116, 8.463, 11.014], [5.533, 10.34, 9.985], [3.308, 9.922, 7.508], [0.208, 3.606, 11.685], [5.055, 7.336, 6.345], [0.467, 9.709, 10.112], [9.077, 7.578, 9.406], [6.584, 5.73, 10.049], [8.833, 2.016, 12.646], [9.418, 9.094, 9.825], [1.712, 4.192, 11.578], [1.452, 8.335, 6.604], [1.031, 9.946, 8.604], [2.98, 6.266, 10.041], [2.566, 3.128, 10.649], [5.306, 8.948, 6.122], [1.697, 5.6, 10.773], [7.042, 6.376, 12.61], [5.923, 6.235, 5.48], [10.247, 4.506, 8.79], [1.723, 9.815, 7.182], [6.281, 4.722, 6.051], [6.855, 5.044, 7.54], [4.933, 3.802, 6.123], [8.547, 2.899, 7.459], [9.44, 5.187, 6.386], [0.447, 2.175, 8.052], [0.943, 2.064, 6.483], [4.836, 10.209, 7.08], [1.513, 8.518, 12.643], [9.205, 3.052, 11.513], [4.207, 5.32, 21.005], [10.231, 1.051, 16.618], [0.664, 6.493, 24.647], [0.658, 8.935, 24.708], [9.413, 2.547, 24.286], [2.409, 6.542, 22.688], [4.159, 6.492, 24.645], [2.41, 1.295, 22.704], [2.409, 7.788, 24.277], [2.448, 1.629, 20.513], [4.106, 9.9, 17.362], [9.41, 9.267, 22.895], [2.478, 0.259, 19.066], [5.912, 2.547, 24.286], [7.54, 5.378, 21.055], [5.979, 1.312, 20.621], [4.104, 0.115, 21.031], [2.582, 6.552, 20.575], [5.907, 6.546, 22.687], [10.114, 2.67, 15.185], [0.662, 5.13, 23.17], [2.41, 4.013, 22.889], [7.661, 8.935, 24.71], [0.661, 3.692, 24.704], [8.805, 0.23, 15.559], [9.41, 7.791, 24.278], [7.575, 2.47, 20.234], [9.42, 0.421, 18.945], [1.657, 1.135, 15.928], [4.369, 2.495, 20.251], [2.389, 5.378, 18.956], [9.212, 6.438, 20.539], [4.16, 10.382, 23.186], [2.228, 8.196, 19.422], [9.413, 6.543, 22.691], [0.725, 4.265, 18.845], [7.662, 10.383, 23.188], [5.912, 4.018, 22.891], [7.662, 1.25, 24.663], [2.411, 2.545, 24.286], [0.66, 10.382, 23.187], [9.414, 4.013, 22.887], [7.664, 5.129, 23.168], [0.664, 1.248, 24.663], [4.159, 8.933, 24.706], [9.332, 1.631, 20.597], [4.162, 1.247, 24.662], [7.802, 8.718, 17.481], [0.534, 2.788, 20.384], [9.548, 5.413, 18.899], [0.7, 0.207, 20.993], [5.912, 9.271, 22.899], [7.664, 3.692, 24.701], [5.911, 1.299, 22.704], [5.91, 7.789, 24.277], [9.805, 8.266, 19.752], [7.948, 9.383, 19.335], [0.866, 4.742, 16.689], [4.16, 5.129, 23.169], [2.41, 9.268, 22.895], [0.679, 5.647, 20.982], [9.411, 1.294, 22.705], [4.204, 7.906, 21.015], [7.659, 6.495, 24.641], [2.373, 2.707, 18.59], [0.733, 9.542, 19.215], [4.492, 2.466, 16.764], [7.488, 7.768, 20.393], [4.16, 3.69, 24.702], [5.766, 6.682, 20.627], [3.141, 1.154, 17.219], [4.184, 9.192, 19.288], [5.244, 7.413, 18.792], [7.267, 3.155, 14.345], [0.467, 9.692, 17.268], [8.771, 4.822, 15.907], [4.315, 3.972, 18.537], [1.605, 7.195, 13.554], [6.713, 9.882, 15.944], [1.532, 1.422, 13.178], [8.57, 10.09, 12.308], [3.958, 5.077, 9.558], [7.817, 0.086, 21.113], [2.963, 5.487, 14.882], [10.122, 8.046, 15.439], [0.474, 9.487, 13.439], [6.052, 10.289, 19.262], [7.105, 6.257, 17.156]]}, "structure_after_r2SCAN": {"cell_angstrom": [10.5, 10.5, 30.0], "elements": "O Si O Si O O Si Si O Si O Si O O O O Si O O O O Si Si O O O Si O O O O O Si O O O O Si O O O O Si O O Si Si Si O O O Si O O Si O O O O O O Si Si O O O O O Si Si Si Si O Hf O O Hf O O O Hf Hf O O O Hf O Hf O Hf O O Hf O O O O Hf O O O O O Hf Hf O O Hf Hf O O Hf Hf O Hf O O Hf O O O O O O O O Hf O Hf O Hf O O O O O O Hf O O O Hf Hf Hf O Ba O O Pb O Pb Ba Ba O O Ba Ba O O Ba", "tags": "0011100001111100010101111001100101010111011010111111001101100000000000111122222221121211112122221211111121212222222221211112222111221212111121111111111111111111", "positions_angstrom": [[10.264, 2.8, 5.567], [2.263, 7.018, 7.112], [5.927, 5.906, 14.829], [5.384, 1.71, 11.394], [5.096, 7.943, 13.318], [3.798, 2.827, 8.357], [10.419, 5.594, 7.607], [8.931, 3.667, 6.076], [3.517, 6.931, 6.109], [6.403, 7.093, 13.853], [4.283, 0.741, 10.533], [3.867, 3.502, 9.796], [8.151, 4.373, 11.699], [5.444, 8.94, 10.833], [2.628, 7.058, 8.692], [5.298, 7.05, 7.933], [6.586, 6.3, 8.525], [5.299, 1.766, 12.958], [7.691, 7.498, 8.59], [8.933, 6.732, 10.748], [1.378, 5.684, 6.929], [10.322, 3.968, 15.855], [4.365, 8.351, 11.923], [9.02, 2.536, 10.017], [0.317, 0.53, 10.999], [4.754, 1.205, 6.415], [3.985, 2.627, 6.752], [6.65, 0.784, 10.749], [10.339, 3.06, 17.316], [5.816, 10.239, 8.386], [1.142, 0.468, 6.198], [7.49, 8.077, 14.55], [9.658, 3.0, 8.638], [3.128, 9.295, 12.398], [2.437, 2.69, 6.204], [2.417, 4.177, 12.951], [10.167, 6.987, 8.384], [7.68, 5.819, 11.216], [3.759, 7.066, 11.183], [5.205, 3.139, 10.648], [7.506, 3.908, 5.29], [1.138, 8.524, 10.971], [5.538, 10.326, 9.984], [3.308, 9.922, 7.508], [0.183, 3.617, 11.738], [5.055, 7.336, 6.345], [0.448, 9.754, 10.091], [9.084, 7.607, 9.387], [6.578, 5.73, 10.036], [8.63, 2.103, 12.65], [9.411, 9.125, 9.811], [1.665, 4.229, 11.556], [1.452, 8.335, 6.604], [1.031, 9.946, 8.604], [2.959, 6.267, 10.038], [2.502, 3.147, 10.606], [5.306, 8.948, 6.122], [1.648, 5.628, 10.736], [7.039, 6.502, 12.501], [5.923, 6.235, 5.48], [10.247, 4.506, 8.79], [1.723, 9.815, 7.182], [6.281, 4.722, 6.051], [6.855, 5.044, 7.54], [4.933, 3.802, 6.123], [8.547, 2.899, 7.459], [9.44, 5.187, 6.386], [0.447, 2.175, 8.052], [0.943, 2.064, 6.483], [4.836, 10.209, 7.08], [1.586, 8.605, 12.567], [9.166, 3.092, 11.544], [4.658, 5.594, 20.549], [10.609, 1.174, 16.26], [1.131, 6.803, 24.198], [1.126, 9.245, 24.259], [9.88, 2.857, 23.836], [2.876, 6.852, 22.239], [4.626, 6.802, 24.196], [2.878, 1.604, 22.255], [2.877, 8.098, 23.828], [2.902, 1.926, 20.067], [4.566, 10.129, 16.957], [9.877, 9.577, 22.446], [2.934, 0.54, 18.637], [6.38, 2.857, 23.837], [8.0, 5.655, 20.6], [6.457, 1.601, 20.162], [4.584, 0.398, 20.588], [3.036, 6.802, 20.114], [6.374, 6.856, 22.238], [10.538, 2.722, 14.857], [1.13, 5.439, 22.721], [2.878, 4.322, 22.439], [8.128, 9.245, 24.261], [1.128, 4.001, 24.255], [9.154, 0.292, 15.343], [9.877, 8.1, 23.829], [8.047, 2.748, 19.745], [9.904, 0.654, 18.5], [2.109, 1.301, 15.598], [4.836, 2.766, 19.785], [2.8, 5.654, 18.467], [9.676, 6.726, 20.118], [4.628, 10.691, 22.737], [2.71, 8.461, 19.007], [9.88, 6.852, 22.242], [1.131, 4.522, 18.364], [8.129, 10.693, 22.739], [6.379, 4.327, 22.442], [8.129, 1.559, 24.214], [2.878, 2.854, 23.837], [1.128, 10.691, 22.738], [9.882, 4.323, 22.437], [8.131, 5.439, 22.718], [1.131, 1.558, 24.214], [4.626, 9.243, 24.257], [9.803, 1.913, 20.129], [4.629, 1.557, 24.212], [8.23, 8.826, 17.174], [1.005, 3.071, 19.936], [9.99, 5.719, 18.455], [1.162, 0.51, 20.56], [6.379, 9.581, 22.449], [8.131, 4.002, 24.252], [6.378, 1.608, 22.255], [6.377, 8.099, 23.828], [10.28, 8.545, 19.387], [8.428, 9.629, 18.944], [1.106, 4.931, 16.258], [4.628, 5.438, 22.72], [2.877, 9.577, 22.446], [1.141, 5.934, 20.549], [9.879, 1.604, 22.256], [4.677, 8.185, 20.61], [8.126, 6.804, 24.192], [2.844, 2.99, 18.124], [1.215, 9.795, 18.81], [5.018, 2.683, 16.314], [7.944, 8.054, 20.027], [4.627, 4.0, 24.253], [6.221, 6.958, 20.192], [3.61, 1.396, 16.796], [4.649, 9.462, 18.892], [5.675, 7.69, 18.375], [6.969, 3.315, 14.285], [0.926, 9.829, 16.888], [8.988, 4.798, 15.548], [4.75, 4.25, 18.072], [1.657, 7.271, 13.445], [6.992, 10.037, 15.764], [2.029, 1.416, 12.909], [8.709, 10.2, 12.374], [3.94, 5.084, 9.557], [8.286, 0.392, 20.671], [3.158, 5.686, 14.665], [10.366, 8.093, 15.319], [0.636, 9.62, 13.392], [6.539, 10.57, 18.811], [7.544, 6.336, 16.909]]}, "run_times": ["melt and quench of 2 cells with the learned potential PET-MAD, 64 runs (160 atoms): 2,989 to 5,808 s each on 4 vCPUs (AMD EPYC, Intel Xeon).", "r²SCAN relaxation, 128 runs (160 atoms): 133 to 1,210 s each on 16 vCPUs (AMD EPYC, Intel Xeon).", "HSE06 single point, 4 runs (160 atoms): 426 to 1,100 s each on 16 vCPUs (AMD EPYC, Intel Xeon)."]}